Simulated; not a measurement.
{"formula": "Ba7H12Br2", "space_group": "P-6", "property": "band gap under pressure", "method": {"name": "r²SCAN, from cells of slightly less and more volume with the shape and atoms relaxed, at 0 K", "program": "dft", "known_error": "In our tests of r²SCAN on nine mostly stiff crystals without moments, the gap's dE/d ln V was on average 1.0 eV from the measured one and its dE/dP 7 meV per GPa, though a soft crystal's error per GPa can be many times that."}, "notes": ["The remaining notes are on the crystal's structure and ground state.", "The gap in r²SCAN is typically 20 to 30% too narrow, by our tests."], "caution": "Some of these results are doubtful; see the notes after them.", "values": {"gap_slope_with_pressure_meV_per_GPa": -29.3, "gap_slope_with_log_volume_eV": 0.92, "least_direct_gap_slope_with_log_volume_eV": 1.25, "hydrostatic_bulk_modulus_GPa": 31.5}, "structure": {"cell": {"a": 10.719, "c": 4.301}, "sites": [["Ba", "1a", 0, 0, 0], ["Ba", "3j", 0.4082, 0.1022, 0], ["Ba", "3k", 0.1117, 0.7161, 0.5], ["H", "3j", 0.1234, 0.2756, 0], ["H", "3j", 0.425, 0.363, 0], ["H", "3k", 0.0514, 0.4399, 0.5], ["H", "3k", 0.2138, 0.1047, 0.5], ["Br", "1c", "1/3", "2/3", 0], ["Br", "1f", "2/3", "1/3", 0.5]], "relaxed_in": "r²SCAN", "starting_structure": "a calculated one from the Alexandria database"}, "ground_state": {"method": "r²SCAN", "program": "dft", "energy_above_hull_meV_per_atom": 0, "band_gap_eV": 3.79, "magnetic_order": "none"}, "notes_on_the_results": {"notes": ["With 2% less and more volume (steps of 0.02 in ln V), and the shape and atoms relaxed, the pressure changes by +0.65 and −0.61 GPa, which is a bulk modulus of 31.5 GPa. Each 1% of volume changes a by 0.37% and c by 0.26%.", "The r²SCAN gap changes by −21 meV when squeezed and by +16 meV when stretched, so dE/d ln V is 0.92 eV and dE/dP is −29.3 meV per GPa.", "The least direct gap changes by −28 meV when squeezed and by +22 meV when stretched, so its dE/d ln V is 1.25 eV and its dE/dP is −39.8 meV per GPa.", "A slope of under 1 eV in the volume is within the method's error, so even its sign is unsure."]}, "run_times": {"this_property": ["r²SCAN relaxation in a fixed cell, 5 runs (21 atoms, 144 k-points): from 8 s (3 steps) to 20 s (2 steps) on 16 vCPUs, summing to 71 s.", "r²SCAN single point with band energies, 3 runs (21 atoms, 54 k-points, bands at 34 k-points): 12 to 24 s each on 16 vCPUs (Intel Xeon), summing to 51 s.", "Together these used 33 vCPU-minutes."]}}